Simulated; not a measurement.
{"series": "dissociative adsorption, as the face changes (reaction: Si₃H₈(g) → Si₂H₅* + SiH₃*; crystal: Si; cover of the other sites: H)", "what_changes": "the face", "about": "These values are gathered from the members' own records, and the series may have further members that aren't given here. A pair of members is compared in the methods that have both. The methods disagree on it if two put it in opposite orders, each by more than any stated margin, and it's otherwise too close to tell if one is within that margin. Signs are counted likewise. A percentage is null where the mean size is within the margin. Agreement between methods doesn't show that they're right.", "quantities": [{"quantity": "the barrier from the lowest earlier minimum on the surface to the saddle, in eV", "methods_and_checks": [{"for": ["(001)-2×1 with rebonded SB steps, at two neighbouring rebonded atoms at a step's foot (bare Si and bare Si)", "(001)-2×1 with unrebonded SB steps, at two neighbouring atoms of a step's edge (bare Si and bare Si)", "(111), at two neighbouring top atoms (bare Si and bare Si)"], "about": "Plane-wave PAW DFT on slabs in the DFT code, with no zero-point terms. A learned potential proposed the structures, r²SCAN+rVV10 converged them, and any other method is a single point on those. This sort of step missed our check against measurements. Against 3 measured activation energies of hydrides' and HCl's sticking on Si(001) and Ge(001), with zero-point terms added and the lowest of our mechanisms for each, r²SCAN+rVV10 was off by 0.33 eV on average (98% of their mean size), and too low in each. On the same structures the error was 0.26 eV (77%) in HSE06-D3(BJ), 0.21 eV (62%) in rev-vdW-DF2, 0.19 eV (57%) in RPBE. An apparent activation energy of sticking is only a rough measure of the saddle's energy from the gas. RPBE has no dispersion term, so can put a state that dispersion binds, as it does a large adsorbed molecule, far too high. The methods' agreement is therefore also counted without it."}, {"for": ["(001)-2×1, at the two atoms of one dimer (bare Si and bare Si)", "(110), at two bonded surface atoms (bare Si and bare Si)"], "about": "Plane-wave PAW DFT on slabs in the DFT code, with no zero-point terms. A learned potential proposed the structures, r²SCAN+rVV10 converged them, and any other method is a single point on those. This sort of step missed our check against measurements. Against 3 measured activation energies of hydrides' and HCl's sticking on Si(001) and Ge(001), with zero-point terms added and the lowest of our mechanisms for each, r²SCAN+rVV10 was off by 0.33 eV on average (98% of their mean size), and too low in each. On the same structures the error was 0.26 eV (77%) in HSE06-D3(BJ), 0.21 eV (62%) in rev-vdW-DF2, 0.19 eV (57%) in RPBE. An apparent activation energy of sticking is only a rough measure of the saddle's energy from the gas. RPBE has no dispersion term, so can put a state that dispersion binds, as it does a large adsorbed molecule, far too high. The methods' agreement is therefore also counted without it. A value “on a cluster” is a hybrid's on the slab, corrected to the named method on a cluster that is cut from it, and so isn't independent of that hybrid's."}], "members": [{"member": "(001)-2×1 with rebonded SB steps, at two neighbouring rebonded atoms at a step's foot (bare Si and bare Si)", "note": "Its own record lists a doubt.", "r²SCAN+rVV10": 0.32, "HSE06-D3(BJ)": 0.31, "rev-vdW-DF2": 0.32, "RPBE": 0.28}, {"member": "(001)-2×1 with unrebonded SB steps, at two neighbouring atoms of a step's edge (bare Si and bare Si)", "note": "Its own record lists a doubt.", "r²SCAN+rVV10": 0.59, "HSE06-D3(BJ)": 0.62, "rev-vdW-DF2": 0.41, "RPBE": 0.65}, {"member": "(001)-2×1, at the two atoms of one dimer (bare Si and bare Si)", "note": "Its own record lists a doubt.", "r²SCAN+rVV10": 0.61, "CCSD(T) on a cluster": 0.78, "HSE06-D3(BJ)": 0.7, "rev-vdW-DF2": 0.59, "RPBE": 0.48, "ωB97M-V on a cluster": 0.81}, {"member": "(110), at two bonded surface atoms (bare Si and bare Si)", "note": "Its own record lists a doubt.", "r²SCAN+rVV10": 0.41, "CCSD(T) on a cluster": 0.59, "HSE06-D3(BJ)": 0.43, "rev-vdW-DF2": 0.44, "RPBE": 0.47, "ωB97M-V on a cluster": 0.6}, {"member": "(111), at two neighbouring top atoms (bare Si and bare Si)", "note": "Its own record lists a doubt.", "r²SCAN+rVV10": 0.52, "HSE06-D3(BJ)": 0.56, "rev-vdW-DF2": 0.59, "RPBE": 0.7}], "agreement": {"margin": 0.03, "all methods but RPBE and CCSD(T) on a cluster and ωB97M-V on a cluster": {"on_each_member's_sign": {"agree": 5, "disagree": 0}, "on_each_pair's_order": {"agree": 6, "disagree": 1, "too_close_to_tell": 3}}, "all methods": {"on_each_member's_sign": {"agree": 5, "disagree": 0}, "on_each_pair's_order": {"agree": 5, "disagree": 3, "too_close_to_tell": 2}}, "HSE06-D3(BJ) against r²SCAN+rVV10": {"on_each_member's_sign": {"agree": 5, "disagree": 0}, "on_each_pair's_order": {"agree": 9, "disagree": 0, "too_close_to_tell": 1}, "mean_difference": 0.034, "mean_absolute_difference_as_percent_of_the_mean_size": 7.8, "mean_absolute_difference_in_changes_between_members_as_percent_of_their_mean_size": 28.9}, "rev-vdW-DF2 against r²SCAN+rVV10": {"on_each_member's_sign": {"agree": 5, "disagree": 0}, "on_each_pair's_order": {"agree": 6, "disagree": 1, "too_close_to_tell": 3}, "mean_difference": -0.02, "mean_absolute_difference_as_percent_of_the_mean_size": 12.2, "mean_absolute_difference_in_changes_between_members_as_percent_of_their_mean_size": 72.4}, "RPBE against r²SCAN+rVV10": {"on_each_member's_sign": {"agree": 5, "disagree": 0}, "on_each_pair's_order": {"agree": 6, "disagree": 2, "too_close_to_tell": 2}, "mean_difference": 0.026, "mean_absolute_difference_as_percent_of_the_mean_size": 19.2, "mean_absolute_difference_in_changes_between_members_as_percent_of_their_mean_size": 94.7}, "CCSD(T) on a cluster against r²SCAN+rVV10": {"on_each_member's_sign": {"agree": 2, "disagree": 0}, "on_each_pair's_order": {"agree": 1, "disagree": 0}, "mean_difference": 0.175, "mean_absolute_difference_as_percent_of_the_mean_size": 34.3, "mean_absolute_difference_in_changes_between_members_as_percent_of_their_mean_size": 5.0}, "ωB97M-V on a cluster against r²SCAN+rVV10": {"on_each_member's_sign": {"agree": 2, "disagree": 0}, "on_each_pair's_order": {"agree": 1, "disagree": 0}, "mean_difference": 0.195, "mean_absolute_difference_as_percent_of_the_mean_size": 38.2, "mean_absolute_difference_in_changes_between_members_as_percent_of_their_mean_size": 5.0}}}, {"quantity": "the largest rise on the whole way from the reactants to the products, any desorption included, in eV", "methods_and_checks": [{"for": ["(001)-2×1 with rebonded SB steps, at two neighbouring rebonded atoms at a step's foot (bare Si and bare Si)", "(001)-2×1 with unrebonded SB steps, at two neighbouring atoms of a step's edge (bare Si and bare Si)", "(111), at two neighbouring top atoms (bare Si and bare Si)"], "about": "Plane-wave PAW DFT on slabs in the DFT code, with no zero-point terms. A learned potential proposed the structures, r²SCAN+rVV10 converged them, and any other method is a single point on those. This sort of step missed our check against measurements. Against 3 measured activation energies of hydrides' and HCl's sticking on Si(001) and Ge(001), with zero-point terms added and the lowest of our mechanisms for each, r²SCAN+rVV10 was off by 0.33 eV on average (98% of their mean size), and too low in each. On the same structures the error was 0.26 eV (77%) in HSE06-D3(BJ), 0.21 eV (62%) in rev-vdW-DF2, 0.19 eV (57%) in RPBE. An apparent activation energy of sticking is only a rough measure of the saddle's energy from the gas. RPBE has no dispersion term, so can put a state that dispersion binds, as it does a large adsorbed molecule, far too high. The methods' agreement is therefore also counted without it."}, {"for": ["(001)-2×1, at the two atoms of one dimer (bare Si and bare Si)", "(110), at two bonded surface atoms (bare Si and bare Si)"], "about": "Plane-wave PAW DFT on slabs in the DFT code, with no zero-point terms. A learned potential proposed the structures, r²SCAN+rVV10 converged them, and any other method is a single point on those. This sort of step missed our check against measurements. Against 3 measured activation energies of hydrides' and HCl's sticking on Si(001) and Ge(001), with zero-point terms added and the lowest of our mechanisms for each, r²SCAN+rVV10 was off by 0.33 eV on average (98% of their mean size), and too low in each. On the same structures the error was 0.26 eV (77%) in HSE06-D3(BJ), 0.21 eV (62%) in rev-vdW-DF2, 0.19 eV (57%) in RPBE. An apparent activation energy of sticking is only a rough measure of the saddle's energy from the gas. RPBE has no dispersion term, so can put a state that dispersion binds, as it does a large adsorbed molecule, far too high. The methods' agreement is therefore also counted without it. A value “on a cluster” is a hybrid's on the slab, corrected to the named method on a cluster that is cut from it, and so isn't independent of that hybrid's."}], "members": [{"member": "(001)-2×1 with rebonded SB steps, at two neighbouring rebonded atoms at a step's foot (bare Si and bare Si)", "note": "Its own record lists a doubt.", "r²SCAN+rVV10": 0.32, "HSE06-D3(BJ)": 0.31, "rev-vdW-DF2": 0.32, "RPBE": 0.51}, {"member": "(001)-2×1 with unrebonded SB steps, at two neighbouring atoms of a step's edge (bare Si and bare Si)", "note": "Its own record lists a doubt.", "r²SCAN+rVV10": 0.59, "HSE06-D3(BJ)": 0.62, "rev-vdW-DF2": 0.41, "RPBE": 1.15}, {"member": "(001)-2×1, at the two atoms of one dimer (bare Si and bare Si)", "note": "Its own record lists a doubt.", "r²SCAN+rVV10": 0.61, "CCSD(T) on a cluster": 0.78, "HSE06-D3(BJ)": 0.7, "rev-vdW-DF2": 0.59, "RPBE": 0.67, "ωB97M-V on a cluster": 0.81}, {"member": "(110), at two bonded surface atoms (bare Si and bare Si)", "note": "Its own record lists a doubt.", "r²SCAN+rVV10": 0.41, "CCSD(T) on a cluster": 0.59, "HSE06-D3(BJ)": 0.43, "rev-vdW-DF2": 0.44, "RPBE": 0.71, "ωB97M-V on a cluster": 0.6}, {"member": "(111), at two neighbouring top atoms (bare Si and bare Si)", "note": "Its own record lists a doubt.", "r²SCAN+rVV10": 0.52, "HSE06-D3(BJ)": 0.56, "rev-vdW-DF2": 0.59, "RPBE": 0.86}], "agreement": {"margin": 0.03, "all methods but RPBE and CCSD(T) on a cluster and ωB97M-V on a cluster": {"on_each_member's_sign": {"agree": 5, "disagree": 0}, "on_each_pair's_order": {"agree": 6, "disagree": 1, "too_close_to_tell": 3}}, "all methods": {"on_each_member's_sign": {"agree": 5, "disagree": 0}, "on_each_pair's_order": {"agree": 5, "disagree": 4, "too_close_to_tell": 1}}, "HSE06-D3(BJ) against r²SCAN+rVV10": {"on_each_member's_sign": {"agree": 5, "disagree": 0}, "on_each_pair's_order": {"agree": 9, "disagree": 0, "too_close_to_tell": 1}, "mean_difference": 0.034, "mean_absolute_difference_as_percent_of_the_mean_size": 7.8, "mean_absolute_difference_in_changes_between_members_as_percent_of_their_mean_size": 28.9}, "rev-vdW-DF2 against r²SCAN+rVV10": {"on_each_member's_sign": {"agree": 5, "disagree": 0}, "on_each_pair's_order": {"agree": 6, "disagree": 1, "too_close_to_tell": 3}, "mean_difference": -0.02, "mean_absolute_difference_as_percent_of_the_mean_size": 12.2, "mean_absolute_difference_in_changes_between_members_as_percent_of_their_mean_size": 72.4}, "RPBE against r²SCAN+rVV10": {"on_each_member's_sign": {"agree": 5, "disagree": 0}, "on_each_pair's_order": {"agree": 7, "disagree": 2, "too_close_to_tell": 1}, "mean_difference": 0.29, "mean_absolute_difference_as_percent_of_the_mean_size": 59.2, "mean_absolute_difference_in_changes_between_members_as_percent_of_their_mean_size": 151.3}, "CCSD(T) on a cluster against r²SCAN+rVV10": {"on_each_member's_sign": {"agree": 2, "disagree": 0}, "on_each_pair's_order": {"agree": 1, "disagree": 0}, "mean_difference": 0.175, "mean_absolute_difference_as_percent_of_the_mean_size": 34.3, "mean_absolute_difference_in_changes_between_members_as_percent_of_their_mean_size": 5.0}, "ωB97M-V on a cluster against r²SCAN+rVV10": {"on_each_member's_sign": {"agree": 2, "disagree": 0}, "on_each_pair's_order": {"agree": 1, "disagree": 0}, "mean_difference": 0.195, "mean_absolute_difference_as_percent_of_the_mean_size": 38.2, "mean_absolute_difference_in_changes_between_members_as_percent_of_their_mean_size": 5.0}}}, {"quantity": "the saddle's energy from the gas, in eV", "methods_and_checks": [{"for": ["(001)-2×1 with rebonded SB steps, at two neighbouring rebonded atoms at a step's foot (bare Si and bare Si)", "(001)-2×1 with unrebonded SB steps, at two neighbouring atoms of a step's edge (bare Si and bare Si)", "(111), at two neighbouring top atoms (bare Si and bare Si)"], "about": "Plane-wave PAW DFT on slabs in the DFT code, with no zero-point terms. A learned potential proposed the structures, r²SCAN+rVV10 converged them, and any other method is a single point on those. This sort of step missed our check against measurements. Against 3 measured activation energies of hydrides' and HCl's sticking on Si(001) and Ge(001), with zero-point terms added and the lowest of our mechanisms for each, r²SCAN+rVV10 was off by 0.33 eV on average (98% of their mean size), and too low in each. On the same structures the error was 0.26 eV (77%) in HSE06-D3(BJ), 0.21 eV (62%) in rev-vdW-DF2, 0.19 eV (57%) in RPBE. An apparent activation energy of sticking is only a rough measure of the saddle's energy from the gas. RPBE has no dispersion term, so can put a state that dispersion binds, as it does a large adsorbed molecule, far too high. The methods' agreement is therefore also counted without it."}, {"for": ["(001)-2×1, at the two atoms of one dimer (bare Si and bare Si)", "(110), at two bonded surface atoms (bare Si and bare Si)"], "about": "Plane-wave PAW DFT on slabs in the DFT code, with no zero-point terms. A learned potential proposed the structures, r²SCAN+rVV10 converged them, and any other method is a single point on those. This sort of step missed our check against measurements. Against 3 measured activation energies of hydrides' and HCl's sticking on Si(001) and Ge(001), with zero-point terms added and the lowest of our mechanisms for each, r²SCAN+rVV10 was off by 0.33 eV on average (98% of their mean size), and too low in each. On the same structures the error was 0.26 eV (77%) in HSE06-D3(BJ), 0.21 eV (62%) in rev-vdW-DF2, 0.19 eV (57%) in RPBE. An apparent activation energy of sticking is only a rough measure of the saddle's energy from the gas. RPBE has no dispersion term, so can put a state that dispersion binds, as it does a large adsorbed molecule, far too high. The methods' agreement is therefore also counted without it. A value “on a cluster” is a hybrid's on the slab, corrected to the named method on a cluster that is cut from it, and so isn't independent of that hybrid's."}], "members": [{"member": "(001)-2×1 with rebonded SB steps, at two neighbouring rebonded atoms at a step's foot (bare Si and bare Si)", "note": "Its own record lists a doubt.", "r²SCAN+rVV10": -0.29, "HSE06-D3(BJ)": -0.61, "rev-vdW-DF2": -0.51, "RPBE": 0.51}, {"member": "(001)-2×1 with unrebonded SB steps, at two neighbouring atoms of a step's edge (bare Si and bare Si)", "note": "Its own record lists a doubt.", "r²SCAN+rVV10": 0.13, "HSE06-D3(BJ)": -0.13, "rev-vdW-DF2": -0.08, "RPBE": 1.15}, {"member": "(001)-2×1, at the two atoms of one dimer (bare Si and bare Si)", "note": "Its own record lists a doubt.", "r²SCAN+rVV10": 0.0, "CCSD(T) on a cluster": 0.14, "HSE06-D3(BJ)": -0.19, "rev-vdW-DF2": 0.01, "RPBE": 0.67, "ωB97M-V on a cluster": 0.04}, {"member": "(110), at two bonded surface atoms (bare Si and bare Si)", "note": "Its own record lists a doubt.", "r²SCAN+rVV10": -0.21, "CCSD(T) on a cluster": -0.07, "HSE06-D3(BJ)": -0.41, "rev-vdW-DF2": -0.16, "RPBE": 0.71, "ωB97M-V on a cluster": -0.12}, {"member": "(111), at two neighbouring top atoms (bare Si and bare Si)", "note": "Its own record lists a doubt.", "r²SCAN+rVV10": 0.13, "HSE06-D3(BJ)": -0.07, "rev-vdW-DF2": -0.06, "RPBE": 0.86}], "agreement": {"margin": 0.03, "all methods but RPBE and CCSD(T) on a cluster and ωB97M-V on a cluster": {"on_each_member's_sign": {"agree": 2, "disagree": 2, "too_close_to_tell": 1}, "on_each_pair's_order": {"agree": 7, "disagree": 2, "too_close_to_tell": 1}}, "all methods": {"on_each_member's_sign": {"agree": 0, "disagree": 5}, "on_each_pair's_order": {"agree": 6, "disagree": 4}}, "HSE06-D3(BJ) against r²SCAN+rVV10": {"on_each_member's_sign": {"agree": 2, "disagree": 2, "too_close_to_tell": 1}, "on_each_pair's_order": {"agree": 9, "disagree": 0, "too_close_to_tell": 1}, "mean_difference": -0.234, "mean_absolute_difference_as_percent_of_the_mean_size": 153.9, "mean_absolute_difference_in_changes_between_members_as_percent_of_their_mean_size": 27.1}, "rev-vdW-DF2 against r²SCAN+rVV10": {"on_each_member's_sign": {"agree": 2, "disagree": 2, "too_close_to_tell": 1}, "on_each_pair's_order": {"agree": 7, "disagree": 2, "too_close_to_tell": 1}, "mean_difference": -0.112, "mean_absolute_difference_as_percent_of_the_mean_size": 89.5, "mean_absolute_difference_in_changes_between_members_as_percent_of_their_mean_size": 64.4}, "RPBE against r²SCAN+rVV10": {"on_each_member's_sign": {"agree": 2, "disagree": 2, "too_close_to_tell": 1}, "on_each_pair's_order": {"agree": 8, "disagree": 1, "too_close_to_tell": 1}, "mean_difference": 0.828, "mean_absolute_difference_as_percent_of_the_mean_size": 544.7, "mean_absolute_difference_in_changes_between_members_as_percent_of_their_mean_size": 75.4}, "CCSD(T) on a cluster against r²SCAN+rVV10": {"on_each_member's_sign": {"agree": 1, "disagree": 0, "too_close_to_tell": 1}, "on_each_pair's_order": {"agree": 1, "disagree": 0}, "mean_difference": 0.14, "mean_absolute_difference_as_percent_of_the_mean_size": 133.3, "mean_absolute_difference_in_changes_between_members_as_percent_of_their_mean_size": 0.0}, "ωB97M-V on a cluster against r²SCAN+rVV10": {"on_each_member's_sign": {"agree": 1, "disagree": 0, "too_close_to_tell": 1}, "on_each_pair's_order": {"agree": 1, "disagree": 0}, "mean_difference": 0.065, "mean_absolute_difference_as_percent_of_the_mean_size": 61.9, "mean_absolute_difference_in_changes_between_members_as_percent_of_their_mean_size": 23.8}}}, {"quantity": "the adsorption energy, in eV", "methods_and_checks": [{"for": ["(001)-2×1 with rebonded SB steps, at two neighbouring rebonded atoms at a step's foot (bare Si and bare Si)", "(001)-2×1 with unrebonded SB steps, at two neighbouring atoms of a step's edge (bare Si and bare Si)", "(111), at two neighbouring top atoms (bare Si and bare Si)"], "about": "Plane-wave PAW DFT on slabs in the DFT code, with no zero-point terms. A learned potential proposed the structures, r²SCAN+rVV10 converged them, and any other method is a single point on those. This sort of step missed our check against measurements. Against 3 measured activation energies of hydrides' and HCl's sticking on Si(001) and Ge(001), with zero-point terms added and the lowest of our mechanisms for each, r²SCAN+rVV10 was off by 0.33 eV on average (98% of their mean size), and too low in each. On the same structures the error was 0.26 eV (77%) in HSE06-D3(BJ), 0.21 eV (62%) in rev-vdW-DF2, 0.19 eV (57%) in RPBE. An apparent activation energy of sticking is only a rough measure of the saddle's energy from the gas. RPBE has no dispersion term, so can put a state that dispersion binds, as it does a large adsorbed molecule, far too high. The methods' agreement is therefore also counted without it."}, {"for": ["(001)-2×1, at the two atoms of one dimer (bare Si and bare Si)", "(110), at two bonded surface atoms (bare Si and bare Si)"], "about": "Plane-wave PAW DFT on slabs in the DFT code, with no zero-point terms. A learned potential proposed the structures, r²SCAN+rVV10 converged them, and any other method is a single point on those. This sort of step missed our check against measurements. Against 3 measured activation energies of hydrides' and HCl's sticking on Si(001) and Ge(001), with zero-point terms added and the lowest of our mechanisms for each, r²SCAN+rVV10 was off by 0.33 eV on average (98% of their mean size), and too low in each. On the same structures the error was 0.26 eV (77%) in HSE06-D3(BJ), 0.21 eV (62%) in rev-vdW-DF2, 0.19 eV (57%) in RPBE. An apparent activation energy of sticking is only a rough measure of the saddle's energy from the gas. RPBE has no dispersion term, so can put a state that dispersion binds, as it does a large adsorbed molecule, far too high. The methods' agreement is therefore also counted without it. A value “on a cluster” is a hybrid's on the slab, corrected to the named method on a cluster that is cut from it, and so isn't independent of that hybrid's."}], "members": [{"member": "(001)-2×1 with rebonded SB steps, at two neighbouring rebonded atoms at a step's foot (bare Si and bare Si)", "note": "Its own record lists a doubt.", "r²SCAN+rVV10": -0.61, "HSE06-D3(BJ)": -0.91, "rev-vdW-DF2": -0.83, "RPBE": 0.23}, {"member": "(001)-2×1 with unrebonded SB steps, at two neighbouring atoms of a step's edge (bare Si and bare Si)", "note": "Its own record lists a doubt.", "r²SCAN+rVV10": -0.47, "HSE06-D3(BJ)": -0.76, "rev-vdW-DF2": -0.49, "RPBE": 0.5}, {"member": "(001)-2×1, at the two atoms of one dimer (bare Si and bare Si)", "note": "Its own record lists a doubt.", "r²SCAN+rVV10": -0.6, "CCSD(T) on a cluster": -0.64, "HSE06-D3(BJ)": -0.89, "rev-vdW-DF2": -0.58, "RPBE": 0.19, "ωB97M-V on a cluster": -0.77}, {"member": "(110), at two bonded surface atoms (bare Si and bare Si)", "note": "Its own record lists a doubt.", "r²SCAN+rVV10": -0.62, "CCSD(T) on a cluster": -0.65, "HSE06-D3(BJ)": -0.84, "rev-vdW-DF2": -0.61, "RPBE": 0.24, "ωB97M-V on a cluster": -0.73}, {"member": "(111), at two neighbouring top atoms (bare Si and bare Si)", "note": "Its own record lists a doubt.", "r²SCAN+rVV10": -0.39, "HSE06-D3(BJ)": -0.64, "rev-vdW-DF2": -0.66, "RPBE": 0.16}], "agreement": {"margin": 0.03, "all methods but RPBE and CCSD(T) on a cluster and ωB97M-V on a cluster": {"on_each_member's_sign": {"agree": 5, "disagree": 0}, "on_each_pair's_order": {"agree": 4, "disagree": 3, "too_close_to_tell": 3}}, "all methods": {"on_each_member's_sign": {"agree": 0, "disagree": 5}, "on_each_pair's_order": {"agree": 3, "disagree": 5, "too_close_to_tell": 2}}, "HSE06-D3(BJ) against r²SCAN+rVV10": {"on_each_member's_sign": {"agree": 5, "disagree": 0}, "on_each_pair's_order": {"agree": 7, "disagree": 0, "too_close_to_tell": 3}, "mean_difference": -0.27, "mean_absolute_difference_as_percent_of_the_mean_size": 50.2, "mean_absolute_difference_in_changes_between_members_as_percent_of_their_mean_size": 33.3}, "rev-vdW-DF2 against r²SCAN+rVV10": {"on_each_member's_sign": {"agree": 5, "disagree": 0}, "on_each_pair's_order": {"agree": 4, "disagree": 3, "too_close_to_tell": 3}, "mean_difference": -0.096, "mean_absolute_difference_as_percent_of_the_mean_size": 20.1, "mean_absolute_difference_in_changes_between_members_as_percent_of_their_mean_size": 135.0}, "RPBE against r²SCAN+rVV10": {"on_each_member's_sign": {"agree": 0, "disagree": 5}, "on_each_pair's_order": {"agree": 3, "disagree": 3, "too_close_to_tell": 4}, "mean_difference": 0.802, "mean_absolute_difference_as_percent_of_the_mean_size": 149.1, "mean_absolute_difference_in_changes_between_members_as_percent_of_their_mean_size": 151.7}, "CCSD(T) on a cluster against r²SCAN+rVV10": {"on_each_member's_sign": {"agree": 2, "disagree": 0}, "on_each_pair's_order": {"agree": 0, "disagree": 0, "too_close_to_tell": 1}, "mean_difference": -0.035, "mean_absolute_difference_as_percent_of_the_mean_size": 5.7, "mean_absolute_difference_in_changes_between_members_as_percent_of_their_mean_size": null}, "ωB97M-V on a cluster against r²SCAN+rVV10": {"on_each_member's_sign": {"agree": 2, "disagree": 0}, "on_each_pair's_order": {"agree": 0, "disagree": 0, "too_close_to_tell": 1}, "mean_difference": -0.14, "mean_absolute_difference_as_percent_of_the_mean_size": 23.0, "mean_absolute_difference_in_changes_between_members_as_percent_of_their_mean_size": null}}}, {"quantity": "the reaction energy, in eV", "methods_and_checks": [{"for": ["(001)-2×1 with rebonded SB steps, at two neighbouring rebonded atoms at a step's foot (bare Si and bare Si)", "(001)-2×1 with unrebonded SB steps, at two neighbouring atoms of a step's edge (bare Si and bare Si)", "(111), at two neighbouring top atoms (bare Si and bare Si)"], "about": "Plane-wave PAW DFT on slabs in the DFT code, with no zero-point terms. A learned potential proposed the structures, r²SCAN+rVV10 converged them, and any other method is a single point on those. This sort of step missed our check against measurements. Against 3 measured activation energies of hydrides' and HCl's sticking on Si(001) and Ge(001), with zero-point terms added and the lowest of our mechanisms for each, r²SCAN+rVV10 was off by 0.33 eV on average (98% of their mean size), and too low in each. On the same structures the error was 0.26 eV (77%) in HSE06-D3(BJ), 0.21 eV (62%) in rev-vdW-DF2, 0.19 eV (57%) in RPBE. An apparent activation energy of sticking is only a rough measure of the saddle's energy from the gas. RPBE has no dispersion term, so can put a state that dispersion binds, as it does a large adsorbed molecule, far too high. The methods' agreement is therefore also counted without it."}, {"for": ["(001)-2×1, at the two atoms of one dimer (bare Si and bare Si)", "(110), at two bonded surface atoms (bare Si and bare Si)"], "about": "Plane-wave PAW DFT on slabs in the DFT code, with no zero-point terms. A learned potential proposed the structures, r²SCAN+rVV10 converged them, and any other method is a single point on those. This sort of step missed our check against measurements. Against 3 measured activation energies of hydrides' and HCl's sticking on Si(001) and Ge(001), with zero-point terms added and the lowest of our mechanisms for each, r²SCAN+rVV10 was off by 0.33 eV on average (98% of their mean size), and too low in each. On the same structures the error was 0.26 eV (77%) in HSE06-D3(BJ), 0.21 eV (62%) in rev-vdW-DF2, 0.19 eV (57%) in RPBE. An apparent activation energy of sticking is only a rough measure of the saddle's energy from the gas. RPBE has no dispersion term, so can put a state that dispersion binds, as it does a large adsorbed molecule, far too high. The methods' agreement is therefore also counted without it. A value “on a cluster” is a hybrid's on the slab, corrected to the named method on a cluster that is cut from it, and so isn't independent of that hybrid's."}], "members": [{"member": "(001)-2×1 with rebonded SB steps, at two neighbouring rebonded atoms at a step's foot (bare Si and bare Si)", "note": "Its own record lists a doubt.", "r²SCAN+rVV10": -2.86, "HSE06-D3(BJ)": -3.15, "rev-vdW-DF2": -2.87, "RPBE": -1.98}, {"member": "(001)-2×1 with unrebonded SB steps, at two neighbouring atoms of a step's edge (bare Si and bare Si)", "note": "Its own record lists a doubt.", "r²SCAN+rVV10": -2.47, "HSE06-D3(BJ)": -2.81, "rev-vdW-DF2": -2.5, "RPBE": -1.34}, {"member": "(001)-2×1, at the two atoms of one dimer (bare Si and bare Si)", "note": "Its own record lists a doubt.", "r²SCAN+rVV10": -2.77, "CCSD(T) on a cluster": -2.92, "HSE06-D3(BJ)": -3.04, "rev-vdW-DF2": -2.6, "RPBE": -1.72, "ωB97M-V on a cluster": -2.94}, {"member": "(110), at two bonded surface atoms (bare Si and bare Si)", "note": "Its own record lists a doubt.", "r²SCAN+rVV10": -2.63, "HSE06-D3(BJ)": -2.88, "rev-vdW-DF2": -2.42, "RPBE": -1.4}, {"member": "(111), at two neighbouring top atoms (bare Si and bare Si)", "note": "Its own record lists a doubt.", "r²SCAN+rVV10": -2.83, "HSE06-D3(BJ)": -3.15, "rev-vdW-DF2": -2.89, "RPBE": -1.93}], "agreement": {"margin": 0.03, "all methods but RPBE and CCSD(T) on a cluster and ωB97M-V on a cluster": {"on_each_member's_sign": {"agree": 5, "disagree": 0}, "on_each_pair's_order": {"agree": 8, "disagree": 1, "too_close_to_tell": 1}}, "all methods": {"on_each_member's_sign": {"agree": 5, "disagree": 0}, "on_each_pair's_order": {"agree": 8, "disagree": 1, "too_close_to_tell": 1}}, "HSE06-D3(BJ) against r²SCAN+rVV10": {"on_each_member's_sign": {"agree": 5, "disagree": 0}, "on_each_pair's_order": {"agree": 9, "disagree": 0, "too_close_to_tell": 1}, "mean_difference": -0.294, "mean_absolute_difference_as_percent_of_the_mean_size": 10.8, "mean_absolute_difference_in_changes_between_members_as_percent_of_their_mean_size": 23.5}, "rev-vdW-DF2 against r²SCAN+rVV10": {"on_each_member's_sign": {"agree": 5, "disagree": 0}, "on_each_pair's_order": {"agree": 8, "disagree": 1, "too_close_to_tell": 1}, "mean_difference": 0.056, "mean_absolute_difference_as_percent_of_the_mean_size": 3.5, "mean_absolute_difference_in_changes_between_members_as_percent_of_their_mean_size": 75.5}, "RPBE against r²SCAN+rVV10": {"on_each_member's_sign": {"agree": 5, "disagree": 0}, "on_each_pair's_order": {"agree": 9, "disagree": 0, "too_close_to_tell": 1}, "mean_difference": 1.04, "mean_absolute_difference_as_percent_of_the_mean_size": 38.3, "mean_absolute_difference_in_changes_between_members_as_percent_of_their_mean_size": 94.9}}}]}